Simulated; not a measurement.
{"formula": "LaSc5In6", "space_group": "Immm", "property": "optical response and colour of a metal", "method": {"name": "r²SCAN", "program": "dft", "known_error": "In our tests on 21 metals, its reflectance near 633 nm missed the measured one by 4 percentage points in the median, but by 19 to 28 in copper, TiN and AuAl₂, and in an earlier test by 38 in VN."}, "notes": ["The spectrum is that of independent particles, without local fields or spin–orbit coupling. The free electrons' damping isn't calculated, but taken as 0.1 eV. The transitions between bands are smeared by 0.1 eV, and their lifetimes, which would smooth peaks and dips, are left out.", "A reflectance is a flat surface's at normal incidence, and the colour is that of its mirror reflection in daylight. They and ε are means over polarisations. The film is free-standing and has that mean ε, and the sunlight is AM1.5G. The sphere is far smaller than the wavelength, and a value for a range is a mean over photon energy.", "r²SCAN misplaces the f levels of La, so the transitions from or to them are unreliable.", "The lowest plasmon is taken as the first energy at which ε₁ rises through zero with an ε₂ under 2, or under 5 if that zero is sharp. The strongest peak of energy loss can lie far higher. Over 8 eV ε₁ often grazes zero, so the plasmon can be many eV wide, and another zero could have counted. Its energy hasn't been tested against measurement."], "structure": {"cell": {"a": 5.141, "b": 7.181, "c": 15.442}, "sites": [["La", "2a", 0, 0, 0], ["Sc", "2d", 0.5, 0, 0.5], ["Sc", "4i", 0, 0, 0.3315], ["Sc", "4j", 0.5, 0, 0.1589], ["In", "4h", 0, 0.2233, 0.5], ["In", "8l", 0, 0.2632, 0.1749]], "relaxed_in": "r²SCAN", "starting_structure": "a calculated one from the Alexandria database"}, "values": {"unscreened_plasma_energy_of_free_electrons_eV": 3.01, "least_unscreened_plasma_energy_over_polarisations_eV": 2.85, "polarisation_of_plasmon_and_onset": "along a", "lowest_plasmon_eV": 12.43, "interband_onset_eV": null, "reflectance_percent": {"450 nm": 57, "550 nm": 56, "633 nm": 57, "650 nm": 58}, "permittivity_at_633_nm": {"ε1": -2.3, "ε2": 22}, "interband_ε2": {"0.5 eV": 30, "0.75 eV": 37, "1 eV": 45, "1.25 eV": 36, "1.5 eV": 30, "2 eV": 21, "3 eV": 12, "5 eV": 9.8}, "plasmonic_quality_−ε1/ε2_at_633_nm": 0.11, "colour_CIELAB": {"L*": 80, "a*": -1, "b*": 0, "C*": 1}, "sunlight_absorbed_by_an_opaque_piece_percent": 41, "daylight_through_a_10_nm_film_percent": 21, "width_of_hyperbolic_range_eV": 0.0, "absorption_of_a_small_sphere_in_water_um2_per_um3": {"400 to 700 nm": 16, "700 to 1350 nm": 4.3}, "mean_interband_ε2_from_800_to_2500_nm": 37}, "ground_state": {"method": "r²SCAN", "program": "dft", "energy_above_hull_meV_per_atom": 75, "magnetic_order": "none"}, "notes_on_the_results": {"notes": ["The free electrons' plasma energy is 3.01 eV (3.3 along a, 2.9 along b and 2.9 along c). The plasmon is given for light polarised along a, where the crystal conducts best. That polarisation's ε₁ first rises through zero at 0.49 eV, but with an ε₂ of 38 that is too damped to count as a plasmon. The lowest zero that is sharp, or has little loss, is the plasmon at 12.43 eV.", "Up to 8 eV, the mean ε₂ of the transitions between bands has local peaks of 45 at 1.0 eV and 10 at 5.2 eV. For light polarised along a, the ε₂ of the transitions between bands is already over 1 at 0.3 eV, the lowest energy that is looked at, so no onset is given. A clear window, in which it stays under 1 just above the plasmon, is looked for only where the plasmon lies under 5 eV.", "The absorption of a small sphere of it in water has no strong, clear peak between 0.5 and 5 eV, but rises to 51 μm² per μm³ by 5 eV. The sphere's plasmon needs ε₁ near −3.5 and a small ε₂.", "From 4.62 eV to 4.93 eV, ε₁ is negative for one polarisation and positive for another, and that is the widest of several such stretches. But to count as hyperbolic it has to be larger in size than ε₂ in both, and no such range is 0.05 eV wide. Within that stretch it comes nearest at 4.84 eV, where ε is −0.28 + 9.3i along a, 0.39 + 9.3i along b and −0.79 + 8.7i along c."]}, "run_times": {"this_property": ["r²SCAN single point with independent-particle optics (12 atoms, 192 k-points, 96-point k-mesh for the optics, 190 bands, k·p interpolation between the k-points): 2.5 min on 4 vCPUs (AMD EPYC)."]}}